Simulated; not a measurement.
{"formula": "Zr4Cu3", "space_group": "I4/mmm", "property": "plasma frequency and Fermi velocity", "method": {"name": "r²SCAN", "program": "The DFT code and BoltzTraP2 26.3.1", "known_error": "In our tests on 28 metals, its plasma frequencies missed the measured ones by 13% in the median and were mostly too high, most of all in the magnets Fe and FeSn, at 1.7 and 2.6 times the measured."}, "notes": ["BoltzTraP2 interpolated the bands from 416 irreducible k-points. The sums over the Fermi surface are at 300 K, without spin–orbit coupling. The plasma frequency is Drude's, unscreened. All electrons are taken to have one mean free path λ, which isn't calculated. Correlations that make electrons heavier are left out."], "values": {"plasma_frequency_eV": 3.91, "rms_fermi_velocity_1e5_m_per_s": 3.99, "resistivity_times_mean_free_path_1e-16_ohm_m2": 13.9, "lowest_plasma_frequency_eV": 3.23, "highest_plasma_frequency_eV": 4.21, "resistivity_times_mean_free_path_along_best_axis_1e-16_ohm_m2": 11.7, "resistivity_times_mean_free_path_along_worst_axis_1e-16_ohm_m2": 22.3}, "structure": {"cell": {"a": 3.248, "c": 24.138}, "sites": [["Zr", "4e", 0, 0, 0.1586], ["Zr", "4e", 0, 0, 0.429], ["Cu", "2a", 0, 0, 0], ["Cu", "4e", 0, 0, 0.2746]], "relaxed_in": "r²SCAN", "starting_structure": "a calculated one from the Alexandria database"}, "ground_state": {"method": "r²SCAN", "program": "dft", "energy_above_hull_meV_per_atom": 30, "magnetic_order": "none"}, "notes_on_the_results": {"notes": ["The plasma frequency is 4.21 eV in the ab plane and 3.23 along c, with a root mean square of 3.91. On their own k-mesh, these sums have 0.67 states per eV and atom at the Fermi level.", "The resistivity times λ is 11.7 × 10⁻¹⁶ Ω m² in the ab plane and 22.3 along c, with a harmonic mean of 13.9."]}, "run_times": {"this_property": ["r²SCAN single point with band energies, 2 runs (7 atoms, 400 k-points): 10 s (bands at 72 k-points) and 22 s (bands at 157 k-points) on 4 vCPUs (AMD EPYC).", "r²SCAN single point with band energies, 2 runs (7 atoms, 400 k-points): 11 s (bands at 320 k-points) and 12 s (bands at 416 k-points) on 16 vCPUs (AMD EPYC).", "BoltzTraP2, band interpolation and Boltzmann transport, 3 runs (7 atoms, 5 bands): from 3 s (157 irreducible k-points) to 5 s (416 irreducible k-points) on 4 vCPUs (AMD EPYC), summing to 12 s.", "r²SCAN single point with band energies (7 atoms, 400 k-points, bands at 320 k-points): 12 s on 16 vCPUs (AMD EPYC).", "Together these used 12 vCPU-minutes."]}}